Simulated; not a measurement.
{"formula": "OsO2F3", "space_group": "P2_1/c", "property": "relaxed structure and formation energy", "method": {"name": "r²SCAN+rVV10", "program": "dft", "known_error": "On crystals of molecules or chains in our tests, it missed measured formation enthalpies by 0.07 eV per atom and volumes by 3% on average; but in 131 F-rich crystals, r²SCAN+rVV10, mostly without a U, made every volume smaller than the measured one, by 6% on average. Its competing phases and elements may have used any of our builds. Put on one zero, their energies agreed within 0.13 meV per atom in nine of ten, but about one magnetic run in fifty ended in another state."}, "notes": ["The values with spin–orbit coupling rest on a further run, with no atom moved. All the others leave it out.", "The hull is built from a list of measured and predicted phases of these elements, in the same method. Most of those were relaxed by a learned potential and then loosely by DFT, which in a few left the potential's cell as it was.", "In our tests the cohesive energies of 22 transition metals missed by 0.4 eV per atom on average, and a compound carries its elements' errors in proportion.", "The cohesive energy is relative to free atoms, and not to free molecules.", "A label such as Os1 counts that element's sites, in the structure's order.", "The formation energy is relative to hcp Os, O₂ molecules and F₂ molecules.", "Another structure of this formula may hold other molecules, as an isomer does, and then isn't a form of the same compound.", "The relaxed crystal is itself among the listed phases, one from the Materials Project."], "caution": "Some of these results are doubtful; see the notes after them.", "structure": {"cell": {"a": 5.327, "b": 9.781, "c": 12.087, "beta": 99.85}, "sites": [["Os", "4e", 0.0305, 0.2447, 0.4956], ["Os", "4e", 0.3527, 0.5089, 0.2246], ["O", "4e", 0.2751, 0.1632, 0.4595], ["O", "4e", 0.4017, 0.0743, 0.848], ["O", "4e", 0.491, 0.6618, 0.2541], ["O", "4e", 0.4467, 0.5687, 0.8493], ["F", "4e", 0.0193, 0.565, 0.2325], ["F", "4e", 0.0925, 0.6634, 0.638], ["F", "4e", 0.1107, 0.1587, 0.6504], ["F", "4e", 0.1885, 0.0942, 0.0528], ["F", "4e", 0.1982, 0.5851, 0.0576], ["F", "4e", 0.2597, 0.7023, 0.449]], "relaxed_in": "r²SCAN+rVV10", "before_relaxation": {"source": "a calculated one from the Materials Project", "space_group": "P2_1/c", "cell": {"a": 5.764, "b": 10.329, "c": 12.91, "beta": 101.48}, "sites": [["Os", "4e", 0.0295, 0.2416, 0.4965], ["Os", "4e", 0.341, 0.5084, 0.2174], ["O", "4e", 0.2589, 0.1659, 0.4604], ["O", "4e", 0.3952, 0.0779, 0.8327], ["O", "4e", 0.4691, 0.6553, 0.2526], ["O", "4e", 0.4715, 0.5591, 0.8551], ["F", "4e", 0.0257, 0.5565, 0.2245], ["F", "4e", 0.0921, 0.6654, 0.6289], ["F", "4e", 0.1174, 0.156, 0.6426], ["F", "4e", 0.1833, 0.1056, 0.055], ["F", "4e", 0.1874, 0.5895, 0.0578], ["F", "4e", 0.2385, 0.7102, 0.4492]]}}, "values": {"formation_energy_eV_per_atom": -1.549, "energy_above_hull_meV_per_atom": 22, "cohesive_energy_eV_per_atom": 4.37, "band_gap_eV": 0.93, "gap_is_direct": false, "least_direct_gap_eV": 0.94, "density_g_per_cm3": 5.98, "volume_Å3_per_atom": 12.93, "magnetic_order": "none", "formation_energy_with_spin_orbit_eV_per_atom": -1.552, "band_gap_with_spin_orbit_eV": 0.93, "least_direct_gap_with_spin_orbit_eV": 0.93, "dimensions_of_bonding": 0, "is_polar": false, "nearest_neighbours_Å": {"Os–O": 1.65, "Os–F": 1.86}, "neighbours": {"Os1": "1 O at 1.65 Å and 5 F at 1.86 to 2.03 Å [OsOF₅ octahedron, uneven bonds, angles 81 to 100°]", "Os2": "3 O (2 at 1.68 and 1 at 1.69 Å) and 3 F (1 at 1.88 and 2 at 2.18 Å) [OsO₃F₃ octahedron, uneven bonds, angles 75 to 104°]", "O1, O2, O3 and O4": "1 Os at 1.65 to 1.69 Å", "F1, F2, F4 and F6": "1 Os at 1.86 to 1.88 Å", "F3 and F5": "2 Os at 2.02 to 2.18 Å (132 to 135° apart)"}, "shortest_distances_of_other_pairs_Å": {"Os–Os": 3.84}, "lowest_mixture_of_other_formulas": [{"formula": "OsOF4", "space_group": "C2/m", "share_of_atoms": 0.5, "formation_energy_eV_per_atom": -1.784, "structure_is_by_analogy": true}, {"formula": "OsO3F2", "space_group": "P2_1/c", "share_of_atoms": 0.5, "formation_energy_eV_per_atom": -1.357, "structure_is_from": "the Materials Project"}], "energy_above_that_mixture_meV_per_atom": 22}, "measured": ["Measured: volume 13.59 Å³/atom (133 K, diffraction)."], "notes_on_the_results": {"notes": ["DFT reaches this structure both by itself and after a learned potential has taken the relaxation's first steps. No distortion of lower symmetry was looked for, except any that an order of spins or orbitals brings, so the crystal may be unstable against one.", "Through its 1 O and 5 F, Os1 shares corners with 2 Os (Os–F–Os 132 to 135°). Through its 3 O and 3 F, Os2 shares corners with 2 Os (Os–F–Os 132 to 135°).", "The strongest bonds, judged by their lengths, form separate Os₄O₈F₁₂ groups, and the shortest contact between those is O–F at 2.73 Å.", "Another structure of this formula, a measured one (COD 4332767) in space group Pc, lies 1 meV per atom below the crystal, which counts as a tie, and has nearly the same volume.", "No moments survive from a start with parallel spins.", "The band gap is indirect, from the zone-boundary point k = (0.5, 0, 0) to a point near k = (0.07, 0.02, 0.23). The least direct gap lies at a point near k = (0.11, 0.01, 0.28). Here k is in the reciprocal axes of the conventional cell.", "In our tests on crystals of molecules, so narrow a gap in r²SCAN+rVV10 was typically 25 to 40% narrower than HSE06's."]}, "run_times": {"relaxation_and_ground_state": ["The learned potential PET-MAD, first guess at the structure, which DFT may not use (48 atoms): 29 s on 4 vCPUs (AMD EPYC).", "r²SCAN+rVV10 single point, 2 runs (48 atoms, 16 k-points, spin-polarised): 16 to 64 s each on 16 vCPUs (AMD EPYC).", "r²SCAN+rVV10 single point, 3 runs (48 atoms): from 40 s (20 k-points) to 2.4 min (96 k-points) on 4 vCPUs (Intel Xeon), summing to 4.3 min.", "r²SCAN+rVV10 relaxation, 5 runs (48 atoms): from 14 s (36 k-points, 2 steps) to 53 s (36 k-points, 10 steps) on 16 vCPUs, summing to 2.4 min.", "r²SCAN+rVV10 single point with band energies (48 atoms, 40 k-points, bands at 87 k-points): 53 s on 16 vCPUs (Intel Xeon).", "r²SCAN+rVV10 single point with band energies (48 atoms, 40 k-points, bands at 34 k-points): 4 s on one H100 GPU.", "r²SCAN+rVV10+SOC single point with band energies (48 atoms, 20 k-points, bands at 16 k-points): 41 s on 16 vCPUs (AMD EPYC).", "Together these used 1.7 vCPU-hours and 4 s of an H100."]}}